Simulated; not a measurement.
{"conductor": "ZrSi2 (C49)", "space_group": "Cmcm (63)", "shape": "a free-standing wire along [001]", "atoms_in_the_bare_cut's_repeat": "Zr14Si28", "nominal_diameter_nm_at_r²SCAN's_lattice": 1.56, "series": ["The wires of ZrSi2 (C49) along [001]"], "about": "The ballistic conductance counts the channels that are open along the current, with the atoms at rest. It's the most that this perfect periodic structure could pass, with ideal contacts, and isn't a resistivity: a real line conducts far less once it's longer than a mean free path, and roughness can scatter its surface's states most.", "method": "Plane-wave PAW DFT in VASP, in r²SCAN, PBEsol, RPBE and PBEsol+SOC, at 450 eV, with the datasets Si and Zr_sv, about 11 Å of vacuum and no dipole correction. The structure is r²SCAN's, and in PBEsol and RPBE it's scaled evenly to that method's own bulk volume, without being relaxed again. PBEsol+SOC adds spin–orbit coupling to PBEsol's converged potential, without further self-consistency. The self-consistent run, which gives the work function, has a Gaussian smearing of 0.06 eV, and k-points that span 60 Å or more. In its fixed potential we took the bands and their slopes at 54 k-points in r²SCAN, on a mesh that is 3 times as fine near the Fermi level. Our own script then continued each level linearly across its cell of that mesh, found the chemical potential at 300 K, and averaged the number of open channels over the electrons' energies. The bulk's values are calculated likewise, along the same direction. The nominal diameter and cross-section are those of a cylinder that holds the conductor's atoms at the bulk's mean volume for an atom. The excess energy is at 0 K, over as much of the bulk crystal as its atoms make. 1 fΩ m² is 10⁻¹⁵ Ω m², and one quantum is 77.5 µS.", "structure_found_by": "Of the round cuts of about this diameter through the crystal, we took the one that breaks the fewest bonds for its girth and keeps near the formula, by a count of bonds and not by DFT. It keeps r²SCAN's bulk lattice along its axis, in the shortest repeat. PBEsol relaxed all its atoms, both as cut and from a shaken start with no symmetry. The shaken one ended 0.140 eV lower, and r²SCAN then relaxed that. Longer repeats and other packings weren't searched, so it needn't be the lowest form, and a real wire might reconstruct or break up. r²SCAN's relaxation has 0.1 eV of smearing, and k-points that span 80 Å or more. With those it also tried a start with parallel moments and one with mixed signs. No moment of 0.1 μB stayed that lowers the cell by 3 meV, so the final runs start with no spin.", "tests": "Our sums gave free electrons' exact conductance within 1% in one, two and three dimensions, but they can miscount at a node or a small gap, usually upwards, unless the mesh there is very fine. Several metals' bulk conductances are within about 1% of those that a second code, our DFT code, gave by another method, and CoSi's and CuAl2's within 3%. A finer mesh moved most tested bulks' by at most about 1%. In six wires, of Cu, Ru, Mo, NiAl, CoSi and NbAs, a cutoff of 600 eV, 5 Å more vacuum or denser k-points in the self-consistent run moved r²SCAN's conductance by at most 1.3%, its excess energy by 0.2% and its work function by 0.09 eV (2%). Two other settings matter more. ", "lab_check": "The conductance hasn't been checked against measurements. The work functions missed our check, on 24 clean faces of ten elements, in films of 1.5 nm or more, against Derry, Kern and Worth's recommended values (as arXiv:1902.07811 quotes them). On average r²SCAN's were 0.28 eV (5.9%) off, PBEsol's 0.20 eV (4.2%) and RPBE's 0.41 eV (8.7%), mostly too low, where our mark was 5%. Their changes between faces were 38 to 43% off, against a mark of 35%, though about 89% had the right sign.", "doubts": ["Some of these results are doubtful; see the notes after them."], "results": {"r²SCAN": {"ballistic_conductance_along": {"[001]": {"in_quanta_of_2e2_over_h": 8.55, "per_area_of_the_cross_section_per_fOhm_m2": 0.345, "the_bulk's_per_fOhm_m2": 0.374, "over_the_bulk's": 0.923, "quanta_with_the_chemical_potential_shifted_by_eV": {"-0.2": 4.01, "-0.1": 6.45, "+0.1": 7.74, "+0.2": 4.9}, "conductivity_over_the_bulk's_if_all_states_had_one_lifetime": 0.383}}, "density_of_states_at_the_chemical_potential_per_eV_and_atom_of_the_conductor": 0.453, "the_bulk's_density_of_states": 0.206, "work_function_eV": 3.78, "excess_energy_eV_per_atom": 0.478, "excess_energy_per_nominal_surface_J_m2": 1.79}, "PBEsol": {"lengths_scaled_by": 0.9918, "ballistic_conductance_along": {"[001]": {"in_quanta_of_2e2_over_h": 8.48, "per_area_of_the_cross_section_per_fOhm_m2": 0.348, "the_bulk's_per_fOhm_m2": 0.377, "over_the_bulk's": 0.922, "quanta_with_the_chemical_potential_shifted_by_eV": {"-0.2": 4.23, "-0.1": 6.43, "+0.1": 6.87, "+0.2": 5.89}, "conductivity_over_the_bulk's_if_all_states_had_one_lifetime": 0.342}}, "density_of_states_at_the_chemical_potential_per_eV_and_atom_of_the_conductor": 0.556, "the_bulk's_density_of_states": 0.217, "work_function_eV": 3.85, "excess_energy_eV_per_atom": 0.517, "excess_energy_per_nominal_surface_J_m2": 1.97}, "RPBE": {"lengths_scaled_by": 1.0066, "ballistic_conductance_along": {"[001]": {"in_quanta_of_2e2_over_h": 8.5, "per_area_of_the_cross_section_per_fOhm_m2": 0.339, "the_bulk's_per_fOhm_m2": 0.381, "over_the_bulk's": 0.889, "quanta_with_the_chemical_potential_shifted_by_eV": {"-0.2": 4.38, "-0.1": 6.08, "+0.1": 7.31, "+0.2": 5.38}, "conductivity_over_the_bulk's_if_all_states_had_one_lifetime": 0.347}}, "density_of_states_at_the_chemical_potential_per_eV_and_atom_of_the_conductor": 0.545, "the_bulk's_density_of_states": 0.232, "work_function_eV": 3.69, "excess_energy_eV_per_atom": 0.418, "excess_energy_per_nominal_surface_J_m2": 1.54}, "PBEsol+SOC": {"lengths_scaled_by": 0.9918, "ballistic_conductance_along": {"[001]": {"in_quanta_of_2e2_over_h": 8.09, "per_area_of_the_cross_section_per_fOhm_m2": 0.332, "the_bulk's_per_fOhm_m2": 0.377, "over_the_bulk's": 0.88, "quanta_with_the_chemical_potential_shifted_by_eV": {"-0.2": 4.2, "-0.1": 6.12, "+0.1": 6.76, "+0.2": 5.81}, "conductivity_over_the_bulk's_if_all_states_had_one_lifetime": 0.315}}, "density_of_states_at_the_chemical_potential_per_eV_and_atom_of_the_conductor": 0.556, "the_bulk's_density_of_states": 0.218}}, "agreement_on_the_conductance_per_area": {"[001]": {"range_across_methods_as_percent_of_their_mean": 5, "it_is": "below the bulk's in every method"}}, "inside_the_wire": {"about": "In r²SCAN. The shares of the conductance along [001] weigh each state by its projections on the atoms' spheres, which favour d orbitals.", "a_bond_joins_atoms_of_the_ideal_cut_within_A": 3.27, "percent_of_the_bulk's_bonds_lost": 15, "mean_change_in_a_bond's_length_percent": -0.4, "widest_distance_across_between_nuclei_A": 14.6, "percent_of_atoms_that_lost_a_bond": 55, "percent_of_the_conductance_on_those": 68}, "structure_in_r²SCAN": {"repeat_A": [[3.664, 0.0, 0.0]], "currents'_directions": {"[001]": [1.0, 0.0, 0.0]}, "atoms_A": [["Zr", 0.914, 6.491, 10.312], ["Si", 2.746, 6.486, 12.479], ["Si", 0.914, 4.659, 12.509], ["Si", 2.746, 4.619, 9.671], ["Si", 0.914, 8.319, 12.469], ["Si", 2.746, 8.313, 9.353], ["Zr", 0.914, 2.755, 10.335], ["Si", 0.914, 4.597, 8.198], ["Si", 2.746, 2.849, 12.491], ["Zr", 2.746, 4.657, 14.651], ["Si", 0.914, 8.338, 7.763], ["Zr", 2.746, 8.311, 14.626], ["Zr", 2.746, 6.339, 7.138], ["Zr", 0.914, 10.126, 10.258], ["Si", 2.746, 10.092, 12.427], ["Si", 0.914, 6.49, 15.578], ["Zr", 2.746, 2.739, 7.381], ["Si", 0.914, 0.936, 12.511], ["Si", 0.914, 2.778, 15.544], ["Si", 2.746, 0.875, 9.495], ["Zr", 2.746, 10.274, 7.249], ["Si", 2.746, 6.493, 17.286], ["Si", 0.914, 10.181, 15.521], ["Si", 0.914, 11.979, 12.45], ["Si", 2.746, 12.05, 9.5], ["Si", 0.914, 0.681, 8.034], ["Si", 0.914, 6.592, 4.877], ["Zr", 2.746, 1.095, 14.566], ["Si", 2.746, 4.853, 4.497], ["Si", 2.746, 8.375, 4.952], ["Si", 2.746, 2.617, 17.014], ["Si", 0.914, 12.301, 8.047], ["Zr", 0.914, 4.593, 17.58], ["Zr", 2.746, 11.846, 14.507], ["Zr", 0.914, 8.39, 17.584], ["Si", 2.746, 10.348, 16.984], ["Si", 0.914, 4.135, 5.852], ["Zr", 0.914, -0.747, 10.493], ["Si", 2.746, -0.746, 12.55], ["Si", 0.914, 9.807, 5.236], ["Zr", 0.914, 13.698, 10.476], ["Si", 2.746, 13.682, 12.517]]}, "notes_on_the_results": {"doubts": ["An atom moved by 1.5 Å from the ideal cut, so this has partly rebuilt itself, and may no longer have the named faces or the crystal's packing."]}, "run_times": ["r²SCAN relaxation of a bulk crystal, in VASP, 2 runs (6 atoms): 143 to 250 s each on 16 vCPUs (AMD EPYC, Intel Xeon).", "r²SCAN bands of a bulk crystal, in VASP (6 atoms): 4,991 s on 32 vCPUs (AMD EPYC).", "PBEsol relaxation of a bulk crystal, in VASP, 2 runs (6 atoms): 55 to 274 s each on 16 vCPUs (AMD EPYC, Intel Xeon).", "PBEsol bands of a bulk crystal, in VASP (6 atoms): 1,603 s on 32 vCPUs (Intel Xeon).", "RPBE relaxation of a bulk crystal, in VASP, 2 runs (6 atoms): 57 to 218 s each on 16 vCPUs (AMD EPYC, Intel Xeon).", "RPBE bands of a bulk crystal, in VASP (6 atoms): 1,637 s on 32 vCPUs (AMD EPYC).", "PBEsol bands with spin–orbit coupling of a bulk crystal, in VASP (6 atoms): 8,973 s on 32 vCPUs (Intel Xeon).", "PBEsol relaxation of a wire, in VASP, which ended unfinished, 2 runs (42 atoms): 3,573 to 3,782 s each on 32 vCPUs (AMD EPYC).", "PBEsol relaxation of a wire, in VASP, 2 runs (42 atoms): 1,662 to 2,867 s each on 32 vCPUs (AMD EPYC).", "r²SCAN relaxation of a wire, in VASP (42 atoms): 4,911 s on 32 vCPUs (AMD EPYC).", "r²SCAN single point of a wire, in VASP, 2 runs (42 atoms): 4,084 to 4,471 s each on 32 vCPUs (AMD EPYC).", "r²SCAN bands of a wire, in VASP (42 atoms): 5,598 s on 32 vCPUs (Intel Xeon).", "r²SCAN single point of a bulk crystal, in VASP (6 atoms): 411 s on 16 vCPUs (AMD EPYC).", "PBEsol bands of a wire, in VASP (42 atoms): 3,953 s on 32 vCPUs (AMD EPYC).", "PBEsol single point of a bulk crystal, in VASP (6 atoms): 112 s on 16 vCPUs (AMD EPYC).", "RPBE bands of a wire, in VASP (42 atoms): 2,714 s on 32 vCPUs (AMD EPYC).", "RPBE single point of a bulk crystal, in VASP (6 atoms): 232 s on 16 vCPUs (AMD EPYC).", "PBEsol bands with spin–orbit coupling of a wire, in VASP (42 atoms): 14,470 s on 32 vCPUs (Intel Xeon)."]}